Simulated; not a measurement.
{"formula": "Ba2FeO3Br", "space_group": "P4/nmm", "property": "magnetocrystalline anisotropy and orbital moments", "method": {"name": "r²SCAN with spin–orbit coupling, in the projected form, by second variation", "program": "dft", "known_error": "On insulators with first-row d³ or high-spin d⁵ ions in our tests, it missed the measured anisotropy by up to 0.35 meV per magnetic atom. On eight of those in the DFT code, second variation missed by up to 0.13 meV, which was half of that crystal's measured value, and gave the wrong sign for one with a tiny anisotropy. r²SCAN has no unique form for spins that can tilt. On 60 random magnets with small cells, in the DFT code but with older PAW data and coarser k-meshes, the spin–orbit part in its multicollinear form, which we trust less, differed from the projected form's by a median of 21%, and had the other sign for 6. In the projected form, second variation came within 10% of self-consistent runs for 56 of the 58 of those that had both."}, "notes": ["In the calculated order, spins are opposed in all of the Fe–Fe pairs at 4.06 Å and in none at 5.74 Å. The real crystal's pattern can be another.", "The anisotropy is for 0 K, and includes the dipolar energy. We haven't tested the orbital moments against measurements.", "An element's sites are numbered as they come in the structure.", "The remaining notes are on the crystal's structure and ground state.", "In our tests on oxides, the gap in r²SCAN with a U missed measured ones by 0.5 eV on average, and was about as often too wide as too narrow.", "r²SCAN+U+rVV10 can choose the wrong magnetic order, or give one to a crystal that really has none."], "values": {"anisotropy_constant_MJ_per_m3": -0.11, "anisotropy_energy_meV_per_magnetic_atom": -0.091, "easy_plane_at_right_angles_to": "c", "direction_is_clear_of_the_known_error": false, "orbital_moments_μB": {"spins along c": {"Fe": 0.019, "O1": -0.002}, "spins along [110]": {"Fe": 0.02, "O1": 0.003}}}, "structure": {"origin_choice": 2, "cell": {"a": 4.062, "c": 15.767}, "sites": [["Ba", "2c", 0.25, 0.25, 0.0921], ["Ba", "2c", 0.25, 0.25, 0.3309], ["Fe", "2c", 0.25, 0.25, 0.8026], ["O", "2c", 0.25, 0.25, 0.9222], ["O", "4f", 0.75, 0.25, 0.2178], ["Br", "2c", 0.25, 0.25, 0.5768]], "relaxed_in": "r²SCAN+U+rVV10 (U = 2.5 eV on Fe)", "starting_structure": "a calculated one from the Materials Project"}, "ground_state": {"method": "r²SCAN+U+rVV10", "program": "dft", "energy_above_hull_meV_per_atom": 0, "magnetic_order": "antiferromagnetic"}, "notes_on_the_results": {"notes": ["Spin–orbit coupling is added to the collinear state by second variation. In r²SCAN the spin moments within atomic spheres are Fe ±3.62, O1 ±0.23 μB. This calculation leaves out the U, so its moments and gap differ from the ground state's. Without spin–orbit coupling, and on a rough k-mesh, the gap is about 2.2 eV.", "The spins come out lying in the plane at right angles to c. Along c they cost 0.091 meV per magnetic atom more, so K = −0.112 MJ/m³. In our tests on insulators semilocal functionals have missed by as much as this K, so which direction is easiest is in some doubt. The order has less symmetry than the crystal, and these directions are for one of its domains.", "In meV per magnetic atom, the energy along [110] less that along c is made of −0.139 from spin–orbit coupling in second variation and +0.048 from the dipolar fields between the atoms (without a sample's shape). Half the change in each element's spin–orbit energy is Ba +0.014, Fe −0.140, O −0.010, Br −0.003. That splits what two elements cause together equally between them, and would add up to the first part if second order were exact.", "Orbital moments are means over a site's atoms, projected on orthogonalised (Löwdin) atomic orbitals, in second variation, and positive where parallel to the atom's spin.", "The dipolar part is summed over the spin density of the run without spin–orbit coupling. It leaves out each atom's field on itself, taking an atom to be all the points that lie nearest to it. With touching spheres as the atoms, it would be +0.056 meV per magnetic atom, in place of +0.048.", "In its projected form, r²SCAN sees the spin density only along the direction that is being tested, so a tilt of the spins away from that direction has no exchange field.", "The finest k-mesh has 144 points, with a smearing of 0.05 eV. The directions are compared by their free energies at that smearing. The PAW data and the cutoff, of 594 eV, are the defaults of the DFT code."]}, "run_times": {"this_property": ["r²SCAN single point (28 atoms, 18 k-points, spin-polarised): 11 s on 8 vCPUs (Intel Xeon).", "NumPy and SciPy, dipolar sum over the spin density: 14 s on 8 vCPUs (Intel Xeon).", "r²SCAN single point with force-theorem magnetic anisotropy, continued from the converged state, 2 runs (28 atoms, 18 k-points, spin-polarised): 53 s and 2.1 min (144-point k-mesh for the non-self-consistent bands) on 8 vCPUs (Intel Xeon).", "Together these used 27 vCPU-minutes."]}}